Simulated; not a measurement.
{"formula": "Fe3Te3O9(TeO3)", "space_group": "P2_1/c", "property": "magnetic ground state among collinear orders", "method": {"name": "r²SCAN+U (U = 2.5 eV on Fe)", "program": "dft", "known_error": "On oxides and halides with a U in our tests, it told rightly whether a magnet has a net moment or is an antiferromagnet in 158 of 184, missed measured ordered moments by 0.3 μB on average, and gave an order to 10 of 11 that really have none. Its competing phases and elements may have used any of our builds. Put on one zero, their energies agreed within 0.13 meV per atom in nine of ten, but about one magnetic run in fifty ended in another state."}, "notes": ["The moments are spins alone, and a site's is that within a sphere whose radius is about 0.4 of its atom's shortest bond.", "A label such as Fe1 counts that element's sites, in the structure's order.", "The values with spin–orbit coupling rest on a further run, with no atom moved and the spins started along c. All the others leave it out.", "In our tests on oxides, the gap in r²SCAN with a U missed measured ones by 0.5 eV on average, and was about as often too wide as too narrow."], "caution": "Some of these results are doubtful; see the notes after them.", "values": {"magnetic_order": "antiferromagnetic", "kind_of_order_is_decided_in_this_method": true, "net_moment_μB_per_formula_unit": 0.0, "site_moments_μB": {"Fe1": [3.43, -3.43], "Fe2": [3.95, -3.95], "Fe3": [3.95, -3.95], "O1": [0.17, -0.17], "O2": [0.13, -0.13], "O7": [0.08, -0.08], "O8": [0.07, -0.07], "O10": [0.07, -0.07], "O12": [0.08, -0.08]}, "with_spin_orbit": {"sizes_of_spin_moments_μB": {"Fe": {"from": 3.42, "to": 3.95}, "O": {"from": 0.0, "to": 0.17}}}, "without_it_on_the_same_k_points": {"sizes_of_spin_moments_μB": {"Fe": {"from": 3.43, "to": 3.95}, "O": {"from": 0.0, "to": 0.17}}}, "list_of_orders": [{"order": "spins opposed in none of the Fe1–Fe1 pairs at 3.44 Å, none of the Fe1–Fe2 pairs at 3.63 Å, all of the Fe1–Fe3 pairs at 3.67 Å, all of the Fe2–Fe3 pairs at 3.71 Å, all at 3.73 Å and none at 6.66 Å", "energy_meV_per_magnetic_atom": -46}, {"order": "the ground state's order (spins opposed in all of the Fe1–Fe1 pairs at 3.44 Å, none of the Fe1–Fe2 pairs at 3.63 Å, all of the Fe1–Fe3 pairs at 3.67 Å, all of the Fe2–Fe3 pairs at 3.71 Å, all at 3.73 Å and none at 6.66 Å)", "energy_meV_per_magnetic_atom": -46}, {"order": "spins opposed in all of the Fe1–Fe1 pairs at 3.44 Å, half of the Fe1–Fe2 pairs at 3.63 Å, half of the Fe1–Fe3 pairs at 3.67 Å, all of the Fe2–Fe3 pairs at 3.71 Å, all at 3.73 Å and none at 6.66 Å", "energy_meV_per_magnetic_atom": -45}, {"order": "parallel spins", "energy_meV_per_magnetic_atom": 0}]}, "structure": {"cell": {"a": 9.196, "b": 7.415, "c": 15.847, "beta": 108.14}, "sites": [["Fe", "4e", 0.0771, 0.1235, 0.096], ["Fe", "4e", 0.173, 0.6328, 0.8024], ["Fe", "4e", 0.1831, 0.1307, 0.8056], ["Te", "4e", 0.0504, 0.622, 0.1354], ["Te", "4e", 0.3191, 0.6275, 0.5096], ["Te", "4e", 0.3347, 0.1418, 0.5322], ["Te", "4e", 0.4826, 0.1096, 0.2539], ["O", "4e", 0.0268, 0.6083, 0.6691], ["O", "4e", 0.0395, 0.1576, 0.6727], ["O", "4e", 0.1167, 0.6113, 0.5098], ["O", "4e", 0.1234, 0.1263, 0.5035], ["O", "4e", 0.1399, 0.1169, 0.3356], ["O", "4e", 0.1743, 0.6178, 0.264], ["O", "4e", 0.3019, 0.6835, 0.9268], ["O", "4e", 0.307, 0.071, 0.9327], ["O", "4e", 0.3211, 0.1692, 0.1134], ["O", "4e", 0.345, 0.5746, 0.7553], ["O", "4e", 0.3792, 0.5525, 0.1179], ["O", "4e", 0.3808, 0.2016, 0.79]], "relaxed_in": "r²SCAN+U (U = 2.5 eV on Fe)", "starting_structure": "a calculated one from the Materials Project"}, "ground_state": {"method": "r²SCAN+U", "program": "dft", "energy_above_hull_meV_per_atom": 9}, "notes_on_the_results": {"notes": ["By their coarse meshes of k-points, the list's energies can be several meV off.", "Spins are parallel out to 3.19 Å, and opposed in all of the Fe1–Fe1 pairs at 3.45 Å and in all of the Fe1–Fe3 pairs at 3.65 Å. The pairs that O bridges at over 140° are Fe–O–Fe at 3.69 Å (143°), all opposed.", "This is the lowest state found from 69 collinear starts. The list's distances and energies, per Fe, are from rougher runs with fewer k-points, on the structure relaxed from parallel spins. With the two compared states relaxed and with the full k-points, this state lies 48 meV per Fe below parallel spins. The list leaves out further states, from −45 up.", "The electrons with a U may settle in several states, and this is the lowest that a search found in this cell."]}}